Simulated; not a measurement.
{"formula": "Ti4VGa3", "space_group": "I4/mcm", "property": "electric field gradients and quadrupole couplings", "method": {"name": "r²SCAN", "program": "dft", "known_error": "In our tests on 74 crystals, none a known magnet or with a U, 83 quadrupole couplings lay typically 10% from the measured ones, but small ones can be far off, and in four salts with nearly degenerate d orbitals Fe's Mössbauer splittings were mostly 1.6 to 3 times too large."}, "notes": ["The gradients are for atoms at rest. Vzz is the tensor's principal value of largest size. A coupling is the size of eQVzz/h, for the isotope's tabulated quadrupole moment Q (Stone, IAEA, INDC(NDS)-0833, 2021). A site's number counts its element's sites in the structure's order.", "The remaining notes are on the crystal's structure and ground state.", "r²SCAN can give a metal moments that are too large, or that the real one lacks, and can choose the wrong order."], "caution": "Some of these results are doubtful; see the notes after them.", "values": {"sites": {"Ti": {"Vzz_1e21_V_per_m2": -0.82, "asymmetry": 0.27, "isotope": "49Ti", "quadrupole_coupling_size_MHz": 4.89, "highest_NQR_line_MHz": 1.04}, "V": {"Vzz_1e21_V_per_m2": -3.7, "asymmetry": 0.0, "isotope": "51V", "quadrupole_coupling_size_MHz": 4.66, "highest_NQR_line_MHz": 0.998}, "Ga1": {"Vzz_1e21_V_per_m2": 4.82, "asymmetry": 0.28, "Vzz_axis": "along c (towards a neighbouring Ga)", "isotope": "69Ga", "quadrupole_coupling_size_MHz": 19.9, "highest_NQR_line_MHz": 10.1}, "Ga2": {"Vzz_1e21_V_per_m2": 2.78, "asymmetry": 0.91, "Vzz_axis": "along c", "isotope": "69Ga", "quadrupole_coupling_size_MHz": 11.5, "highest_NQR_line_MHz": 6.49}}}, "structure": {"cell": {"a": 10.052, "c": 5.006}, "sites": [["Ti", "16k", 0.0801, 0.2256, 0], ["V", "4b", 0, 0.5, 0.25], ["Ga", "4a", 0, 0, 0.25], ["Ga", "8h", 0.1602, 0.6602, 0]], "relaxed_in": "r²SCAN", "starting_structure": "a guess, made by putting other elements into another crystal's structure, and relaxing or resizing it with learned potentials"}, "ground_state": {"method": "r²SCAN", "program": "dft", "energy_above_hull_meV_per_atom": 0, "magnetic_order": "ferrimagnetic"}, "notes_on_the_results": {"notes": ["By Löwdin's projections, Ga1's p orbital along the axis of Vzz holds 0.77 electrons, and the two across it 0.99 each on average; Ga2's p orbital along the axis of Vzz holds 0.95 electrons, and the two across it 0.96 each on average. These counts move charge from anions to cations, so they compare only between sites with like neighbours, and to about 0.03 electron. In our tests such counts followed large changes of a gradient, but not always those of about 10%.", "At Ti and V, a coarser mesh of k-points may change the gradient by up to a quarter, or by 0.04 × 10²¹ V/m² where it is small.", "The gradients are those of the magnetic state, whose order, uneven filling of the orbitals or slight distortion can give a site a gradient or an asymmetry that the structure's symmetry forbids. Where it makes a site's atoms differ, the largest is given. Vzz runs from −3.70 to −1.48 at V. An NQR line leaves out the hyperfine field of that order, which would split it.", "Where the asymmetry is near 1, Vzz's sign and axis say little.", "The remaining notes are on the crystal's structure and ground state.", "In its magnetic order, a distortion shifts atoms by up to 0.03 Å, which is averaged out in the structure that is given."]}, "run_times": {"this_property": ["r²SCAN single point with electric field gradients, 2 runs (16 atoms, spin-polarised): 61 s (360 k-points) and 2.7 min (1,029 k-points) on 16 vCPUs.", "r²SCAN single point (16 atoms, 360 k-points, spin-polarised): 1.8 min on 16 vCPUs (Intel Xeon).", "Together these used 88 vCPU-minutes."]}}